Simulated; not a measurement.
{"fragment": "AlH2(hfac)", "formula": "AlC5H3O2F6", "abbreviations": {"hfac": "hexafluoroacetylacetonate, C5HO2F6"}, "face": "Rh(111)", "about": "Part of a network of reactions for the thermal atomic layer deposition of Rh on itself. The slab was cut from the crystal at rev-vdW-DF2's lattice (a = 3.811 Å), and is 6.6 Å thick, with its lowest 50% of atoms held. In rev-vdW-DF2's tests of this slab with Cl, CO and an adatom, a finer k-mesh than the energies' moved an energy of adsorption by up to 0.01 eV (0.6%), a wider cell (where the site was the same) by 0.04 eV (2.1%), and more held layers by 0.06 eV (3.0%), where the percentages are of those energies' mean size. The clean slab has no moment in rev-vdW-DF2, but r²SCAN+rVV10 has a magnetic state that is 3 meV an atom lower, which isn't used.", "method": "Plane-wave PAW DFT. rev-vdW-DF2 made the structures and vibrations, from starts that learned potentials proposed, and r²SCAN+rVV10, optB88-vdW and RPBE are single points on those structures. optB88-vdW is close kin to rev-vdW-DF2, so their agreement shows little, and RPBE has no dispersion, so it binds large fragments too weakly. A star marks what is adsorbed. Each fragment is alone in its cell on a clean face, where a film that grows is crowded and rough. Energies are electronic, with no zero-point energy unless they say so. The slab is Rh100, with its lowest 50 atoms held, in a cell of 1.57 nm² by 25 Å, with a dipole correction. Its k-mesh is 2×2 shifted for structures and 3×3 for energies, which are extrapolated from a Gaussian smearing of 0.2 eV. Each energy had a search for lower electronic states. rev-vdW-DF2's also tested for a magnet, and the other methods have spin only where it found one. Free molecules and solids were relaxed in rev-vdW-DF2 too, in cells and meshes of their own, and each method has one cutoff for them and the slab. Atoms count as bonded within 1.22 times the sum of their covalent radii plus 0.1 Å, and hollows of different stacking aren't told apart. Wavenumbers are with the slab held still, so by the reduced mass the stretch of a bond to one of its atoms is too low, by up to about half where that atom is much the lighter.", "search": "The learned potential PET-MAD relaxed 112 starts, which were made by docking it at random sites. It then tried 96 changes to the lowest. Another learned potential relaxed 144 more starts. DFT relaxed 6 of the proposed structures. Its state came from none of those searches' starts, but from a second search or a saddle's descent.", "known_errors": ["Against 9 binding energies of H, O and small molecules on Ru, Rh and Ir, derived from measurements, the mean absolute error was 0.33 eV (29% of the mean size) in rev-vdW-DF2, 0.49 (43%) in r²SCAN+rVV10, 0.33 (29%) in optB88-vdW and 0.29 (25%) in RPBE. In rev-vdW-DF2, all of them were too strong. RPBE's error is mostly that of NH₃ and two alkanes, which it binds too weakly or not at all. In rev-vdW-DF2, 7 differences between them of over 0.2 eV (0.61 on average) were 25% off, and 100% had the right sign. So rev-vdW-DF2 missed our pass mark (0.2 eV and 25%, with differences under 50% off and 85% right in sign). Trends between faces are barely tested. No measured case had a halogen, a precursor or a large ligand, or was on Mo or a compound.", "In all 26 whole reactions that were checked against tabulated enthalpies (of metal halides, carbonyls and RuO₄), all four methods put the way from the gaseous precursor to the film too far uphill, by a mean 1.6 to 1.9 eV a molecule (47% to 57% of the mean size). Their spread doesn't show this error, and how it's shared among the steps is unknown.", "A random 75 early fragments were searched again, about three times as hard and from another seed. In rev-vdW-DF2 that found a state over 0.1 eV lower (3% of a mean formation energy) in 6 of them, by at most 0.8 eV. The larger ones among them had had about 50 to 65 starts on PET-MAD, where later ones have 112."], "first_starts_that_became_something_else_on_PET-MAD": {"AlH(hfac)* + H*": 78, "Al(hfac)* + 2 H*": 20, "AlH(CF3C(O)CHC(CF)O)* + 2 F* + H*": 1, "AlH(Hhfac)*": 1, "others": 1}, "adsorption_energy_eV": {"reaction": "AlH2(hfac)(g) → AlH2(hfac)*", "rev-vdW-DF2": -3.08, "r²SCAN+rVV10": -3.94, "optB88-vdW": -2.99, "RPBE": -0.79, "range": "3.15 eV, 117% of their mean size (0.95 eV without RPBE)", "signs": "agree"}, "formation_energy_eV": {"reaction": "Al(solid) + 2 H2O(g) + 5 CH4(g) + 6 HF(g) → AlH2(hfac)* + 13.5 H2(g)", "rev-vdW-DF2": 5.71, "r²SCAN+rVV10": 5.65, "optB88-vdW": 5.32, "RPBE": 9.72, "range": "4.40 eV, 67% of their mean size (0.39 eV without RPBE)", "signs": "agree"}, "desorption": {"about": "Whole, by detailed balance with an ideal gas, assuming that every collision sticks with no barrier, on 15 sites a nm². It may react sooner. The adsorbate's atoms vibrate harmonically on a rigid slab, with imaginary modes and those under 50 cm⁻¹ raised to that, which understates the entropy of what is loosely bound.", "°C": [200, 300, 400], "rev-vdW-DF2_zero_point_change_on_adsorbing_eV": -0.03, "free_energy_of_adsorption_at_10_Pa_eV": {"rev-vdW-DF2": [-1.58, -1.26, -0.95], "r²SCAN+rVV10": [-2.44, -2.12, -1.81], "optB88-vdW": [-1.49, -1.17, -0.86], "RPBE": [0.71, 1.03, 1.35]}, "log10_rate_constant_per_s": {"rev-vdW-DF2": [-13.1, -7.4, -3.4], "r²SCAN+rVV10": [-22.2, -15.0, -9.9], "optB88-vdW": [-12.1, -6.6, -2.8], "RPBE": [11.3, 12.8, 13.7], "range": [33.5, 27.8, 23.6], "range_without_RPBE": [10.1, 8.4, 7.1]}}, "in_rev-vdW-DF2": {"bonded": "Al to 3 Rh; H to 3 Rh; H to 1 Rh; C to 1 Rh (×3); O to 1 Rh", "bonds_to_the_slab_Å": {"Al1–Rh(s)": [2.5, 2.51, 2.58], "H2–Rh(s)": [1.72, 1.73, 1.79], "H3–Rh(s)": [1.69], "C5–Rh(s)": [2.39], "C6–Rh(s)": [2.19], "C8–Rh(s)": [2.15], "O9–Rh(s)": [2.2]}, "own_bonds_Å": {"Al1–H2": 2.01, "Al1–H3": 1.84, "Al1–O4": 1.79, "O4–C5": 1.34, "C5–C6": 1.43, "C6–C8": 1.48, "Al1–O9": 1.86, "C8–O9": 1.41, "C8–C10": 1.53, "C10–F11": 1.35, "C10–F12": 1.35, "C10–F13": 1.36, "C5–C14": 1.53, "C14–F15": 1.35, "C14–F16": 1.36, "C14–F17": 1.35}, "bader_charge_e": -0.02, "bader_charges_e": {"Al1": 2.3, "O4": -1.28, "C5": 0.61, "C6": -0.07, "C8": 0.44, "O9": -1.18, "C10": 1.75, "F11": -0.64, "F12": -0.64, "F13": -0.61, "C14": 1.76, "F15": -0.64, "F16": -0.64, "F17": -0.61}, "work_function_eV": {"clean": 5.42, "with_it": 5.46}, "d_band_centre_of_the_bonded_atoms_when_clean_eV": -1.77, "largest_move_of_a_slab_atom_Å": 0.36, "wavenumbers_cm-1": "44 53 58 62 64 71 88 116 146 182 203 246 259 280 294 318 358 370 374 389 440 474 505 515 538 583 592 606 667 685 720 737 771 793 813 876 948 1015 1054 1073 1095 1100 1131 1175 1226 1267 1294 1399 1408 1504 3053", "structure_Å": "Al1 0.00 0.00 1.96; H2 -1.09 0.76 0.45; H3 1.61 -0.90 1.93; O4 -0.69 1.36 2.90; C5 -1.95 1.73 2.63; C6 -3.02 0.85 2.29; H7 -4.02 1.17 2.58; C8 -2.85 -0.62 2.14; O9 -1.51 -1.07 2.11; C10 -3.60 -1.43 3.20; F11 -3.51 -2.77 3.00; F12 -4.91 -1.10 3.26; F13 -3.07 -1.19 4.44; C14 -2.28 3.05 3.31; F15 -1.40 4.03 2.98; F16 -3.52 3.50 3.02; F17 -2.22 2.89 4.65; Rh(s) -1.15 -0.96 -0.05; Rh(s) 1.62 -0.82 0.24; Rh(s) 0.33 1.63 -0.01; Rh(s) -2.55 1.66 0.31; Rh(s) -3.76 -0.82 0.20"}, "doubts": ["Some of these results are doubtful; see the notes after them."], "notes_on_the_results": {"doubts": ["In DFT 5 of its 6 starts didn't stay whole, and the lowest of those became AlH(hfac)* + H*, so this minimum may be a high and short-lived one, whose energy is no guide to how strongly the face binds it."]}, "run_times": ["a search for a fragment's poses with the learned potential PET-MAD (117 atoms): 1,443 s on 16 vCPUs (AMD EPYC).", "relaxations with a learned potential, and not DFT (117 atoms): 30 s on one shared H100.", "rev-vdW-DF2 relaxation of a slab, 7 runs (100 to 117 atoms): 59 to 784 s each on 16 vCPUs (AMD EPYC, Intel Xeon).", "rev-vdW-DF2 single point on a slab, with a search for lower electronic states, 3 runs (100 to 117 atoms): 37 to 913 s each on 16 vCPUs (AMD EPYC).", "r²SCAN+rVV10 single point on a slab, with a search for lower electronic states, 2 runs (100 to 117 atoms): 352 to 1,036 s each on 16 vCPUs (AMD EPYC, Intel Xeon).", "optB88-vdW single point on a slab, with a search for lower electronic states, 2 runs (100 to 117 atoms): 75 to 187 s each on 16 vCPUs (AMD EPYC).", "RPBE single point on a slab, with a search for lower electronic states, 2 runs (100 to 117 atoms): 57 to 190 s each on 16 vCPUs (AMD EPYC, Intel Xeon).", "rev-vdW-DF2 force constants of an adsorbate by finite differences in the DFT code, 3 runs (117 atoms): 1,333 to 2,169 s each on 16 vCPUs (AMD EPYC, Intel Xeon)."]}